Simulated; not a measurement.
{"formula": "InNbO4", "space_group": "P2/c", "property": "shifts of the vibrations at Γ with pressure", "method": {"name": "harmonic modes at Γ, from force constants by perturbation theory in r²SCAN, in cells with 2% less and more volume, with the shape and atoms relaxed", "program": "The DFT code, with our own scripts for the modes and their slopes", "known_error": "In our tests on 14 insulators without moments, half of 62 measured slopes, all under 10 cm⁻¹ per GPa, were met within 0.4, and nine in ten within 1.1."}, "notes": ["A Grüneisen parameter is −d ln ν/d ln V, and a slope is that times the frequency over the bulk modulus, both at zero pressure and 0 K.", "In our tests, two codes' Grüneisen parameters differed by up to 0.15 for lines above 170 cm⁻¹, and mostly by up to 0.4 for those from 90 to 150, and none under 90 was compared. For a line near 90 cm⁻¹ that pressure softens fast, they were −5.9 and −4.4.", "Polar modes are taken at their transverse frequencies.", "The cell's angles change too, so the axes' changes needn't add up to the volume's.", "The remaining notes are on the crystal's structure and ground state.", "In a wide-gap oxide of Ti, V, Nb, Ta, Mo or W, the gap in r²SCAN is typically 0 to 15% below the measured edge of absorption, by our tests."], "structure": {"cell": {"a": 4.859, "b": 5.797, "c": 5.153, "beta": 91.02}, "sites": [["In", "2e", 0, 0.1812, 0.25], ["Nb", "2f", 0.5, 0.6783, 0.25], ["O", "4g", 0.2404, 0.1188, 0.5985], ["O", "4g", 0.2851, 0.3974, 0.0615]], "relaxed_in": "r²SCAN", "starting_structure": "a measured one from the Crystallography Open Database"}, "values": {"highest_mode_slope_cm-1_per_GPa": 4.8, "highest_mode_gruneisen_parameter": 1.09, "least_gruneisen_parameter_of_modes_from_50_cm-1": -1.7, "modes": [{"frequency_cm-1": 119, "symmetry": "Bg", "allowed_in": "Raman", "gruneisen_parameter": 1.8, "slope_cm-1_per_GPa": 1.1, "kinetic_energy_and_motion": "In 58%, Nb 35%"}, {"frequency_cm-1": 121, "symmetry": "Ag", "allowed_in": "Raman", "gruneisen_parameter": 0.5, "slope_cm-1_per_GPa": 0.3, "kinetic_energy_and_motion": "In 66%, Nb 26%"}, {"frequency_cm-1": 150, "symmetry": "Bu", "allowed_in": "infrared", "gruneisen_parameter": -1.7, "slope_cm-1_per_GPa": -1.4, "kinetic_energy_and_motion": "O 62%, In 32%"}, {"frequency_cm-1": 240, "symmetry": "Ag", "allowed_in": "Raman", "gruneisen_parameter": 1.27, "slope_cm-1_per_GPa": 1.7, "kinetic_energy_and_motion": "Nb 36%, O 34%, In 30%"}, {"frequency_cm-1": 277, "symmetry": "Ag", "allowed_in": "Raman", "gruneisen_parameter": 0.12, "slope_cm-1_per_GPa": 0.2, "kinetic_energy_and_motion": "O 74%, Nb 24%"}, {"frequency_cm-1": 349, "symmetry": "Ag", "allowed_in": "Raman", "gruneisen_parameter": 0.8, "slope_cm-1_per_GPa": 1.5, "kinetic_energy_and_motion": "O 98%"}, {"frequency_cm-1": 398, "symmetry": "Ag", "allowed_in": "Raman", "gruneisen_parameter": 0.7, "slope_cm-1_per_GPa": 1.5, "kinetic_energy_and_motion": "O 96%"}, {"frequency_cm-1": 496, "symmetry": "Ag", "allowed_in": "Raman", "gruneisen_parameter": 1.27, "slope_cm-1_per_GPa": 3.5, "kinetic_energy_and_motion": "O 98%; stretches Nb–O"}, {"frequency_cm-1": 647, "symmetry": "Ag", "allowed_in": "Raman", "gruneisen_parameter": 1.44, "slope_cm-1_per_GPa": 5.1, "kinetic_energy_and_motion": "O 94%; stretches Nb–O"}, {"frequency_cm-1": 807, "symmetry": "Ag", "allowed_in": "Raman", "gruneisen_parameter": 1.09, "slope_cm-1_per_GPa": 4.8, "kinetic_energy_and_motion": "O 97%; stretches Nb–O"}], "other_modes_as_cm-1_and_gruneisen_parameter": [[151, 1.2], [182, 0.38], [193, 1.34], [196, 0.39], [200, 0.62], [225, -1.42], [269, 1.88], [292, 0.66], [296, -0.26], [325, -0.06], [332, 1.14], [338, 1.83], [407, 2.0], [435, 1.53], [461, 1.54], [464, 1.58], [493, 2.04], [507, 1.77], [582, 1.72], [607, 1.62], [629, 1.66], [672, 1.55], [756, 0.98]], "bulk_modulus_GPa": 181, "percent_change_of_axes_for_1_percent_of_volume": {"a": 0.25, "b": 0.43, "c": 0.32}}, "measured": ["The measured highest Raman-active phonon that isn't an LO mode is 817 cm⁻¹, at room temperature, by Raman spectroscopy, on a polycrystal (Garg et al., Inorganic Chemistry, 2017).", "A measured frequency includes anharmonicity, which a harmonic one leaves out, and a mode that the measurement doesn't see can lie higher.", "Measured: bulk modulus 179 GPa (wolframite)."], "ground_state": {"method": "r²SCAN", "program": "dft", "energy_above_hull_meV_per_atom": 0, "magnetic_order": "none"}, "notes_on_the_results": {"notes": ["A separate calculation of its harmonic spectrum, by frozen waves, found no imaginary mode at its own wavevectors."]}, "run_times": {"this_property": ["r²SCAN relaxation in a fixed cell, 7 runs (12 atoms, 256 k-points): from 8 s (1 step) to 43 s (6 steps) on 16 vCPUs (AMD EPYC), summing to 3.1 min.", "r²SCAN DFPT Γ-point phonons with their ground state, 3 runs (12 atoms, 72 k-points): 1.9 to 2.3 min each on 16 vCPUs, summing to 6.4 min.", "Together these used 2.5 vCPU-hours."]}}